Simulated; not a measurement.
{"formula": "BaCuSi2O6", "space_group": "I4/mmm", "property": "dielectric response", "method": {"name": "r²SCAN finite displacements for the vibrations and the Born charges, by forces and Berry phases, and HSE06 perturbation theory for the electronic permittivity, at 0 K, in its magnetic order", "program": "dft", "known_error": "In our tests of this method on magnetic insulators in which HSE06 gave a value, most of them with a U, the electronic permittivity was typically 5% from the measured one (12 crystals, whose mean errors reached 10%), and the static one typically 7% (15, many measured at room temperature, whose mean errors reached 21%)."}, "notes": ["Perturbation theory here doesn't take r²SCAN with spin, so the electronic permittivity is HSE06's, on the same structure.", "The indices and the reflectance, at normal incidence, hold well below the gap and above the vibrations, and the polarisability is by Clausius and Mossotti's relation. A single permittivity is a mean over directions, and the single index and the reflectance follow from the mean electronic permittivity. The principal indices are listed lowest first, and the birefringence is their spread.", "Tensors have x along a and y in the plane of a and b, and a Born tensor is that of the atom at its site's listed position, with a row for each direction of the field. An element's sites are numbered in the structure's order.", "The listed frequencies are harmonic, at Γ and transverse, with each degenerate set given once, and a negative one is imaginary. Stability away from Γ wasn't calculated.", "The remaining notes are on the crystal's structure and ground state.", "r²SCAN can choose the wrong magnetic order, or give one to a crystal that really has none."], "caution": "Some of these results are doubtful; see the notes after them.", "structure": {"cell": {"a": 7.117, "c": 10.972}, "sites": [["Ba", "4d", 0, 0.5, 0.25], ["Cu", "4e", 0, 0, 0.3762], ["Si", "8h", 0.2264, 0.2264, 0], ["O", "8i", 0.265, 0, 0], ["O", "16m", 0.1916, 0.1916, 0.3743]], "relaxed_in": "r²SCAN", "starting_structure": "a calculated one from the Materials Project"}, "values": {"static_permittivity": 8.88, "electronic_permittivity": 2.85, "ionic_permittivity": 6.03, "refractive_index": 1.69, "principal_refractive_indices": [1.631, 1.717, 1.717], "birefringence": 0.086, "reflectance_below_the_gap": 0.066, "electronic_polarisability_Å3_per_formula_unit": 12.7, "static_permittivity_tensor": [[9.17, 0, 0], [0, 9.17, 0], [0, 0, 8.29]], "electronic_permittivity_tensor": [[2.95, 0, 0], [0, 2.95, 0], [0, 0, 2.66]], "born_charges_e": [{"site": "Ba", "mean": 2.7, "tensor": [[2.65, 0, 0], [0, 2.65, 0], [0, 0, 2.81]]}, {"site": "Cu", "mean": 1.6, "tensor": [[2.08, 0, 0], [0, 2.08, 0], [0, 0, 0.64]]}, {"site": "Si", "mean": 3.27, "tensor": [[3.56, 0.03, 0], [0.03, 3.56, 0], [0, 0, 2.68]]}, {"site": "O1", "mean": -2.0, "tensor": [[-1.25, 0, 0], [0, -3.59, 0], [0, 0, -1.16]]}, {"site": "O2", "mean": -1.71, "tensor": [[-1.75, -0.31, -0.27], [-0.31, -1.75, -0.27], [-0.02, -0.02, -1.62]]}], "infrared_active_frequencies_cm-1": [89, 96, 186, 237, 308, 315, 420, 472, 553, 630, 916, 1027, 1093], "permittivity_that_each_adds": [2.57, 1.47, 0.16, 0.02, 0.03, 0.29, 0.43, 0.3, 0.12, 0.14, 0.2, 0.1, 0.19], "other_optical_frequencies_cm-1": [-23, 73, 77, 98, 127, 160, 167, 174, 190, 214, 275, 275, 344, 372, 404, 424, 426, 439, 460, 503, 559, 570, 753, 871, 964, 981, 988, 1041, 1099], "highest_polar_longitudinal_frequency_cm-1": 1165}, "ground_state": {"method": "r²SCAN", "program": "dft", "energy_above_hull_meV_per_atom": 7, "magnetic_order": "antiferromagnetic"}, "notes_on_the_results": {"notes": ["Of the 6.03 that the ions add to the mean permittivity, 2.57 comes from the vibration at 89 cm⁻¹ (kinetic energy 61% Ba, 18% O, 11% Cu and 10% Si) and 1.47 from that at 96 cm⁻¹ (59% Ba, 19% O and 15% Cu).", "The lowest optical vibration's kinetic energy is 76% O and 24% Si, and the highest one's 89% O and 11% Si.", "The lowest frequency is too near zero to tell whether the crystal would distort, since for such a vibration a real one under 30 cm⁻¹ can't be told from an imaginary one.", "By site, the lowest vibration's kinetic energy is 66% O2 and 24% Si.", "The structure's symmetry forbids piezoelectricity.", "For comparison, the crystal was relaxed again and calculated wholly in PBEsol, with a U of 7 eV on Cu. Its volume there is 0.7% smaller. That gives a mean electronic permittivity of 3.27 and no firm static one, with the lowest vibration at 52i cm⁻¹. That relaxation, and any run in PBEsol with phonons or Berry phases, count in this record's times, but not in its values.", "The remaining notes are on the crystal's structure and ground state.", "The crystal lies 7 meV per atom above another structure of this formula, a measured one (COD 2102629) in space group I4_1/acd.", "Without a U, the gap in r²SCAN of a compound with moments on an open d shell can be several times too narrow."]}, "run_times": {"this_property": ["r²SCAN finite-difference Γ-point phonons with their ground state (20 atoms, 75 k-points, spin-polarised): 14 min on 16 vCPUs (AMD EPYC).", "r²SCAN single point with Berry-phase polarisation, 4 runs (20 atoms, 4×4×4 k-mesh, spin-polarised): 56 to 78 s each on 4 vCPUs (AMD EPYC), summing to 4.2 min.", "r²SCAN single point with Berry-phase polarisation, 12 runs (20 atoms, 4×4×4 k-mesh, spin-polarised): 40 to 63 s each on 16 vCPUs (AMD EPYC), summing to 10 min.", "HSE06 single point (20 atoms, 16 k-points, spin-polarised): 33 s on 16 vCPUs (AMD EPYC).", "HSE06 DFPT permittivity and Born charges with their ground state (20 atoms, 16 k-points, spin-polarised): 4.8 min on 32 vCPUs (AMD EPYC).", "PBEsol+U single point, 5 runs (20 atoms, spin-polarised): from 9 s (3×3×3 k-mesh, light settings) to 28 s (144 k-points) on 4 vCPUs (AMD EPYC), summing to 83 s.", "PBEsol+U search for the lowest filling of the orbitals, 2 runs (20 atoms, 2×2×2 k-mesh, spin-polarised, light settings): 6 to 8 s each on 4 vCPUs (AMD EPYC).", "PBEsol+U relaxation (20 atoms, 75 k-points, spin-polarised, 6 steps): 17 s on 16 vCPUs (AMD EPYC).", "PBEsol+U single point with band energies, 3 runs (20 atoms, 144 k-points, spin-polarised): from 15 s (bands at 27 k-points) to 22 s (bands at 43 k-points) on 16 vCPUs (AMD EPYC), summing to 54 s.", "PBEsol+U DFPT Γ-point phonons, permittivity and Born charges with their ground state (20 atoms, 75 k-points, 144-point k-mesh for the field's response in a reduced basis, spin-polarised): 10 min on 16 vCPUs (AMD EPYC).", "Together these used 13 vCPU-hours."]}}